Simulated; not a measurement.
{"formula": "Pd5Bi4", "space_group": "C2/m", "property": "plasma frequency and Fermi velocity", "method": {"name": "r²SCAN", "program": "The DFT code and BoltzTraP2 26.3.1", "known_error": "In our tests on 28 metals, its plasma frequencies missed the measured ones by 13% in the median and were mostly too high, most of all in the magnets Fe and FeSn, at 1.7 and 2.6 times the measured."}, "notes": ["BoltzTraP2 interpolated the bands from 2286 irreducible k-points. The sums over the Fermi surface are at 300 K, without spin–orbit coupling. The plasma frequency is Drude's, unscreened. All electrons are taken to have one mean free path λ, which isn't calculated. Correlations that make electrons heavier are left out."], "structure": {"cell": {"a": 10.488, "b": 3.783, "c": 10.492, "beta": 115.8}, "sites": [["Pd", "2a", 0, 0, 0], ["Pd", "4i", 0.3643, 0, 0.3849], ["Pd", "4i", 0.4384, 0, 0.1576], ["Bi", "4i", 0.0919, 0, 0.3856], ["Bi", "4i", 0.2778, 0, 0.8501]], "relaxed_in": "r²SCAN", "starting_structure": "a calculated one from the Open Quantum Materials Database"}, "values": {"plasma_frequency_eV": 4.47, "rms_fermi_velocity_1e5_m_per_s": 5.9, "resistivity_times_mean_free_path_1e-16_ohm_m2": 15.3, "lowest_plasma_frequency_eV": 3.8, "highest_plasma_frequency_eV": 4.97, "resistivity_times_mean_free_path_along_best_axis_1e-16_ohm_m2": 12.5, "resistivity_times_mean_free_path_along_worst_axis_1e-16_ohm_m2": 20.5}, "ground_state": {"method": "r²SCAN", "program": "dft", "energy_above_hull_meV_per_atom": 73, "magnetic_order": "none"}, "notes_on_the_results": {"notes": ["The plasma frequency is 4.97 eV along b, 4.56 at 3° from [101] and 3.80 at 3° from [10−1], with a root mean square of 4.47. On their own k-mesh, these sums have 0.46 states per eV and atom at the Fermi level.", "The resistivity times λ is 12.5 × 10⁻¹⁶ Ω m² along b, 14.8 at 6° from [101] and 20.5 at 6° from [10−1], with a harmonic mean of 15.3."]}, "run_times": {"this_property": ["r²SCAN single point with band energies, 8 runs (9 atoms, 288 k-points): from 12 s (bands at 134 k-points) to 45 s (bands at 320 k-points) on 16 vCPUs, summing to 3.9 min.", "BoltzTraP2, band interpolation and Boltzmann transport, 4 runs (9 atoms, 5 bands): from 4 s (134 irreducible k-points) to 25 s (2,286 irreducible k-points) on 4 vCPUs (AMD EPYC), summing to 42 s.", "Together these used 65 vCPU-minutes."]}}